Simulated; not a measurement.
{"material": "amorphous Al₃O₃N", "defect": "C in place of N", "method": "These results are calculated by density functional theory, in the hybrid HSE06 unless a key names another functional. The film is modelled by 6 periodic cells, with no surface, which were chosen from 12 for a low energy and a wide gap. First the learned potential PET-MAD-S 1.6 quenched them from the melt at about 60 K/ps, with springs to keep hot anions from pairing. r²SCAN then aged each by keeping whichever of over 100 local disturbances lowered it, and r²SCAN+rVV10 relaxed it to zero stress. Plain r²SCAN then relaxed its atoms once more. Each site is a random N atom of a cell. The film only relaxes about the defect, and isn't melted or annealed with it, so an impurity that was there during growth may be bonded otherwise. Our plane-wave PAW DFT code relaxed each charge at fixed volume and spin, first in r²SCAN (500 eV) from distorted starts and from the neighbouring charges' structures, and then in HSE06 (450 eV) from the best of those, at the k-point (¼, ¼, ¼), with Γ too for the band edges. Spin–orbit coupling and zero-point motion are left out. Charged cells have Kumagai and Oba's correction, and vertical levels that of Gake et al., both in our own code, with the film's dielectric constants from perturbation theory in r²SCAN, at Γ in one to three of its cells.", "known_error": "In our tests, mostly on vacancies, H and main-group guests in oxides and nitrides, a site's thermodynamic level in HSE06 moved by 0.05 eV in VASP at the same structures (root mean square), by 0.2 in a cell four times as large, and by 0.2 with 60% more starts, which moved a mean of six sites by 0.1. Most hardly moved, and a few by 1 eV or more. Those starts moved HSE06's vertical levels by 0.4 eV, and formation energies in both HSE06 and r²SCAN by 0.2, apart from two sites in Si₃N₄. Where we compared them, HSE06's gaps of such cells lay from about 1.5 eV under measured ones (SiO₂ and AlN) to about 1 over (Nb₂O₅), so whether a level near an edge is in a real film's gap isn't settled.", "check_against_measurements": "We found no measured level of an identified defect in an amorphous nitride. In HSE06, eleven vertical levels in amorphous oxides were 0.9 eV from measured absorption, photoemission and detrapping energies (root mean square), which misses our bar of 0.6, though an absorption also has the attraction that these leave out. The error in a change was 1.2 eV, against 2.1 for predicting none. HSE06's thermodynamic levels in two silicate glasses failed against redox potentials in melts: under 80% of pairs were in order, and changes were worse than predicting none. A melt compensates each charge and these cells don't, and the errors follow the defect's charge, by about 1 eV for each unit.", "definitions": "A level is the Fermi level at which two relaxed charges are equal in energy, whatever barrier lies between them. A vertical level keeps the atoms of its first charge, and has no attraction between electron and hole. Each method's edges are its own highest filled and lowest empty levels of the same cell with nothing added. They can be tail states, and they and the film's own traps can lie on the miscoordinated atoms that a fast quench leaves. U is the level at which a charge gains an electron less that at which it loses one. It is given only at sites where every carrier is on or beside the defect, so its mean needn't be the difference of the mean levels. A carrier counts as spread if under about half of it lies in a sphere of 15 atoms' volume. So small a cell can't hold a shallow, hydrogen-like state. A state with no unpaired electron is spin-restricted. Each method has its own state of each charge, which is the lowest that it found, except that one with a spread carrier has to be 0.7 eV lower to count, and one with a carrier trapped elsewhere 0.5 eV. Charges that weren't tried can be lower, as the film itself can trap further carriers. A bond is any contact within 0.45 Å of the covalent radii's sum that no third atom bridges at over 80°. Formation energies have the Fermi level at the method's own valence edge, and exchange atoms with graphite and N₂ molecules. They leave out what the glass itself gained, where undoing the defect shows a gain. An atom's spin or share is that in its Voronoi cell.", "charges_tried": ["+2", "+1", "0", "−1"], "site": "6 of 6", "place_angstrom": [7.45, 0.49, 7.2], "bonds_of_the_N_that_was_there_in_r2scan": "Al at 1.78, Al at 1.82, Al at 1.82 Å", "the_host_cells_atoms_by_number_of_bonds_in_r2scan": {"Al": {"4": 30, "5": 16, "6": 2}, "N": {"3": 3, "4": 13}, "O": {"3": 41, "4": 7}}, "structure_before_relaxing_made_from_the_r2scan_host": {"lattice_angstrom": [[10.571, -0.073, -0.04], [-0.075, 10.86, 0.079], [-0.041, 0.079, 10.579]], "positions_angstrom": {"Al1": [8.94, 5.71, 9.36], "Al2": [2.01, 1.91, 4.9], "Al3": [0.2, 10.23, 4.51], "Al4": [6.07, 4.54, 8.64], "Al5": [5.34, 1.67, 9.8], "Al6": [-0.13, 4.74, 6.77], "Al7": [8.74, 5.24, 4.25], "Al8": [7.99, 3.13, 10.71], "Al9": [10.03, 6.71, 1.65], "Al10": [9.63, 2.26, 4.95], "Al11": [1.57, 8.31, 3.0], "Al12": [0.08, 1.65, 10.36], "Al13": [0.91, 4.6, 4.06], "Al14": [5.03, 9.9, 1.09], "Al15": [8.02, 10.0, 6.24], "Al16": [2.28, 0.01, 1.42], "Al17": [7.71, 8.81, 0.85], "Al18": [6.19, 1.69, 6.81], "Al19": [2.73, 2.69, -0.15], "Al20": [0.58, 1.85, 7.75], "Al21": [6.01, 4.5, 5.49], "Al22": [3.66, 4.23, 3.68], "Al23": [4.29, 7.11, 2.81], "Al24": [0.39, 4.37, 10.06], "Al25": [3.97, 7.96, 8.19], "Al26": [6.89, 2.9, 3.47], "Al27": [0.96, 7.15, 8.51], "Al28": [0.68, 9.63, 7.32], "Al29": [5.46, 6.88, 0.22], "Al30": [6.91, 6.31, 2.73], "Al31": [8.07, 0.53, 8.9], "Al32": [3.58, 2.64, 7.57], "Al33": [5.37, 4.1, 1.15], "Al34": [3.34, 5.34, 9.46], "Al35": [7.77, 6.62, 6.83], "Al36": [6.03, 8.68, 5.1], "Al37": [4.52, 1.37, 3.05], "Al38": [3.59, 10.78, 6.03], "Al39": [0.26, 7.02, 5.55], "Al40": [7.05, 8.45, 8.53], "Al41": [7.52, 11.0, 3.33], "Al42": [3.05, -0.09, 9.0], "Al43": [10.13, 9.89, 1.95], "Al44": [3.09, 5.43, 6.42], "Al45": [9.74, 9.33, 10.04], "Al46": [2.92, 8.38, 5.62], "Al47": [2.58, 8.2, 10.83], "Al48": [1.9, 5.64, 1.59], "N49": [0.14, 8.69, 8.81], "N50": [0.01, 5.43, 8.49], "N51": [9.47, 8.42, 1.13], "N52": [4.31, 8.11, 1.16], "N53": [2.71, 7.12, 9.28], "N54": [7.9, 9.62, 9.66], "N55": [7.01, 4.77, 4.01], "N56": [1.32, 5.42, 5.65], "N57": [7.09, 8.33, 6.63], "N58": [5.13, 5.26, 10.09], "N59": [9.25, 6.0, 5.9], "N60": [1.43, 7.4, 1.42], "N61": [3.48, 4.44, 7.88], "N62": [2.2, 4.49, 0.18], "N63": [1.21, 10.09, 2.79], "O64": [1.08, 2.79, 9.23], "O65": [9.74, 1.16, 8.77], "O66": [9.87, 5.59, 0.27], "O67": [1.92, 9.99, 5.71], "O68": [6.73, 9.95, 1.81], "O69": [4.72, 3.17, 2.85], "O70": [8.3, 1.82, 3.95], "O71": [3.13, 5.62, 2.83], "O72": [9.85, 9.91, 6.1], "O73": [6.52, 5.28, 7.01], "O74": [3.47, 1.07, 4.45], "O75": [7.2, 1.65, 10.07], "O76": [4.47, 1.2, 6.82], "O77": [6.24, 2.77, 5.45], "O78": [7.74, 4.36, 9.42], "O79": [10.08, 2.88, 6.63], "O80": [7.02, 7.21, 0.99], "O81": [1.45, 0.26, 8.03], "O82": [3.75, 7.12, 6.61], "O83": [4.87, 10.8, 10.08], "O84": [4.46, 9.4, 5.41], "O85": [5.84, 7.48, 3.78], "O86": [4.27, 4.78, 5.21], "O87": [4.53, 2.68, 0.38], "O88": [7.04, 3.47, 1.54], "O89": [7.08, 10.03, 4.72], "O90": [3.51, 9.62, 7.82], "O91": [3.01, 7.87, 3.92], "O92": [5.48, 7.89, 9.13], "O93": [0.49, 5.39, 2.6], "O94": [2.13, 3.34, 3.87], "O95": [10.22, -0.06, 0.38], "O96": [9.8, 2.95, 0.26], "O97": [0.29, 8.17, 4.24], "O98": [2.08, 2.31, 6.61], "O99": [2.36, 9.97, 10.57], "O100": [8.01, 6.91, 8.58], "O101": [8.71, 6.39, 2.9], "O102": [9.22, 10.39, 3.33], "O103": [3.4, 1.7, 9.1], "O104": [0.41, 1.23, 4.7], "O105": [5.68, 2.77, 8.27], "O106": [5.38, 5.71, 2.01], "O107": [9.87, 3.87, 4.27], "O108": [1.27, 7.86, 6.74], "O109": [6.21, 1.24, 3.05], "O110": [3.98, 0.13, 1.93], "O111": [1.74, 1.57, 0.8], "C112": [7.45, 0.49, 7.2]}}, "gap_in_hse06_ev": 3.96, "gap_in_r2scan_ev": 3.12, "levels": [{"charges": "+2/+1", "above_valence_edge_in_hse06_ev": 1.2, "below_conduction_edge_in_hse06_ev": 2.77, "above_valence_edge_in_r2scan_ev": 0.47}, {"charges": "+1/0", "above_valence_edge_in_hse06_ev": 0.55, "below_conduction_edge_in_hse06_ev": 3.42, "above_valence_edge_in_r2scan_ev": -0.2}, {"charges": "0/−1", "above_valence_edge_in_hse06_ev": 2.11, "below_conduction_edge_in_hse06_ev": 1.86, "above_valence_edge_in_r2scan_ev": 1.5}, {"charges": "+2/0", "above_valence_edge_in_hse06_ev": 0.87, "below_conduction_edge_in_hse06_ev": 3.09, "above_valence_edge_in_r2scan_ev": 0.13}], "vertical_levels": [{"from_charge": "+2", "to_charge": "+1", "above_valence_edge_in_hse06_ev": 2.78, "below_conduction_edge_in_hse06_ev": 1.18}, {"from_charge": "+1", "to_charge": "+2", "above_valence_edge_in_hse06_ev": -0.62, "below_conduction_edge_in_hse06_ev": 4.59, "notes_on_hse06": ["Here it lies within the valence band."]}, {"from_charge": "0", "to_charge": "+1", "above_valence_edge_in_hse06_ev": -0.66, "below_conduction_edge_in_hse06_ev": 4.62, "notes_on_hse06": ["Here it lies within the valence band."]}, {"from_charge": "0", "to_charge": "−1", "above_valence_edge_in_hse06_ev": 3.52, "below_conduction_edge_in_hse06_ev": 0.45}, {"from_charge": "−1", "to_charge": "0", "above_valence_edge_in_hse06_ev": 0.14, "below_conduction_edge_in_hse06_ev": 3.83}], "u_by_charge_in_hse06_ev": {"+1": -0.65, "0": 1.56}, "states_in_hse06": [{"charge": "+2", "unpaired_electrons": 1, "carriers": "on or beside the defect", "lowest_of_the_charges_tried_at_fermi_levels": "below 0.87 eV", "formation_energy_in_r2scan_ev": 3.79, "correction_included_in_hse06_ev": 0.75, "bonds_of_the_added_C": "O at 1.37, Al at 1.99, Al at 2.00 Å", "new_bonds_between_anions": ["O65–C112 at 1.37 Å"], "atoms_with_most_spin": [{"atom": "C112", "spin": 0.52}, {"atom": "O65", "spin": 0.24, "from_the_added_atom_angstrom": 1.4, "bonds": "C at 1.37, Al at 1.88 Å"}], "other_minima": [{"uncorrected_energy_over_this_in_hse06_ev": 1.25, "unpaired_electrons": 3, "carriers": "some trapped elsewhere in the film"}], "unpaired_electrons_tried_in_either_method": [1, 3], "starts": {"HSE06": 2, "r²SCAN": 17}, "largest_force_ev_per_angstrom": 0.014, "relaxed_positions_of_atoms_that_moved_over_0.15_angstrom": {"Al5": [5.25, 1.76, 9.9], "Al12": [0.13, 1.72, 10.61], "Al17": [7.71, 8.66, 0.97], "Al20": [0.76, 1.97, 7.6], "Al31": [7.32, 0.25, 9.47], "Al42": [2.67, -0.09, 8.9], "N54": [7.76, 9.4, 9.79], "O64": [0.87, 2.65, 9.24], "O65": [8.71, 0.78, 8.34], "O75": [7.07, 1.8, 10.28], "O81": [1.16, 0.3, 8.0], "O83": [5.38, 10.85, 10.11], "O95": [10.1, -0.02, 0.22], "O98": [2.21, 2.25, 6.58], "C112": [7.75, 0.52, 7.39]}}, {"charge": "+1", "unpaired_electrons": 0, "carriers": "on or beside the defect", "formation_energy_in_r2scan_ev": 4.26, "correction_included_in_hse06_ev": 0.18, "bonds_of_the_added_C": "O at 1.59, Al at 1.95, Al at 1.96, Al at 1.97 Å", "new_bonds_between_anions": ["O65–C112 at 1.59 Å"], "other_minima": [{"uncorrected_energy_over_this_in_hse06_ev": 0.04, "unpaired_electrons": 2, "carriers": "some trapped elsewhere in the film"}, {"uncorrected_energy_over_this_in_hse06_ev": 0.24, "unpaired_electrons": 0}], "unpaired_electrons_tried_in_either_method": [0, 2], "starts": {"HSE06": 3, "r²SCAN": 14}, "largest_force_ev_per_angstrom": 0.024, "relaxed_positions_of_atoms_that_moved_over_0.15_angstrom": {"Al12": [0.16, 1.73, 10.66], "Al18": [6.32, 1.81, 6.89], "Al20": [0.4, 1.8, 7.68], "Al31": [7.82, 0.38, 9.14], "Al42": [2.76, -0.07, 8.94], "O64": [0.77, 2.63, 9.24], "O65": [9.17, 1.04, 8.12], "O72": [9.89, 9.78, 6.0], "O81": [1.2, 0.22, 8.06], "O83": [5.09, 10.83, 10.15], "O95": [10.13, -0.01, 0.23], "O98": [2.08, 2.16, 6.65], "C112": [7.9, 0.69, 7.22]}}, {"charge": "0", "unpaired_electrons": 1, "carriers": "on or beside the defect", "lowest_of_the_charges_tried_at_fermi_levels": "above 0.87 eV and below 2.11 eV", "formation_energy_in_r2scan_ev": 4.06, "bonds_of_the_added_C": "Al at 1.88, Al at 1.92, Al at 1.92 Å", "atoms_with_most_spin": [{"atom": "C112", "spin": 0.78}], "unpaired_electrons_tried_in_either_method": [1], "starts": {"HSE06": 1, "r²SCAN": 17}, "largest_force_ev_per_angstrom": 0.013, "relaxed_positions_of_atoms_that_moved_over_0.15_angstrom": {"O89": [7.14, 9.91, 4.64]}}, {"charge": "−1", "unpaired_electrons": 0, "lowest_of_the_charges_tried_at_fermi_levels": "above 2.11 eV", "formation_energy_in_r2scan_ev": 5.56, "correction_included_in_hse06_ev": 0.16, "bonds_of_the_added_C": "Al at 1.88, Al at 1.92, Al at 1.96, Al at 2.23 Å", "unpaired_electrons_tried_in_either_method": [0], "starts": {"HSE06": 1, "r²SCAN": 7}, "largest_force_ev_per_angstrom": 0.033, "relaxed_positions_of_atoms_that_moved_over_0.15_angstrom": {"Al10": [9.29, 1.99, 5.41], "Al13": [0.77, 4.48, 4.13], "Al18": [6.27, 1.74, 6.68], "Al31": [8.19, 0.63, 8.72], "O65": [9.9, 1.1, 8.84], "O72": [9.9, 9.67, 6.06], "O77": [6.12, 2.85, 5.34], "O79": [10.18, 2.9, 6.81], "O104": [0.31, 1.16, 4.92], "O107": [9.76, 3.81, 4.54], "C112": [7.94, 0.87, 6.79]}}]}